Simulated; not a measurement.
{"formula": "NaHgNpCl6", "space_group": "P312", "property": "relaxed structure and formation energy", "method": {"name": "r²SCAN+rVV10", "program": "dft", "known_error": "On compounds of Pa to Cm in our tests, with or without rVV10, it missed over 50 measured formation enthalpies by 0.07 to 0.08 eV per atom and 147 volumes by 2.2% on average."}, "notes": ["A learned potential took the relaxation's first steps, and DFT finished it. No distortion of lower symmetry was looked for, except any that an order of spins or orbitals brings, so the crystal may be unstable against one.", "The values with spin–orbit coupling rest on a further run, with no atom moved and the spins started along c. All the others leave it out. With Pa to Cm we haven't tested the coupling's effect on the formation energy against measurement, and it can differ much between functionals and between programs.", "The hull is built from a list of measured and predicted phases of these elements, in the same method. Most of those were relaxed by a learned potential and then loosely by DFT, which in a few left the potential's cell as it was.", "In our tests the cohesive energies of Th to Cm missed by up to 1 eV per atom.", "The formation energy is relative to bcc Na, solid Hg, α-Np and Cl₂ molecules.", "Our list of phases has no other structure of this formula, so none was compared.", "A partly filled 5f shell has several states in r²SCAN, and a calculation can end in one that is up to 0.1 eV per atom above the lowest, with another gap and another ranking of the magnetic orders.", "The moments on neptunium are the spins alone, without the orbital moment, which opposes the spin and is usually as large or larger. The real moments on neptunium, and their order, may be quite different, or they may vanish.", "Neptunium has no stable isotope, so this crystal is radioactive.", "Its two gaps alone don't show whether spin–orbit coupling has inverted the bands.", "With spin–orbit coupling a gap in r²SCAN+rVV10 is usually too narrow, unless the bands are inverted, so it needn't be nearer the real one than the gap without.", "r²SCAN+rVV10 can choose the wrong magnetic order, or give one to a crystal that really has none."], "caution": "Some of these results are doubtful; see the notes after them.", "structure": {"cell": {"a": 6.902, "c": 6.098}, "sites": [["Na", "1a", 0, 0, 0], ["Hg", "1d", "1/3", "2/3", 0.5], ["Np", "1e", "2/3", "1/3", 0], ["Cl", "6l", 0.3474, 0.0226, 0.7559]], "relaxed_in": "r²SCAN+rVV10", "before_relaxation": {"source": "a calculated one from the Alexandria database", "space_group": "P312", "cell": {"a": 7.084, "c": 8.123}, "sites": [["Na", "1a", 0, 0, 0], ["Hg", "1d", "1/3", "2/3", 0.5], ["Np", "1e", "2/3", "1/3", 0], ["Cl", "6l", 0.369, 0.0453, 0.8202]]}}, "values": {"formation_energy_eV_per_atom": -1.76, "energy_above_hull_meV_per_atom": 124, "cohesive_energy_eV_per_atom": 3.39, "band_gap_eV": 0.28, "gap_is_direct": false, "least_direct_gap_eV": 0.58, "density_g_per_cm3": 4.44, "volume_Å3_per_atom": 27.96, "magnetic_order": "ferromagnetic", "kind_of_order_is_decided_in_this_method": true, "net_moment_μB_per_formula_unit": 4.0, "formation_energy_with_spin_orbit_eV_per_atom": -1.747, "band_gap_with_spin_orbit_eV": 0.17, "dimensions_of_bonding": 3, "is_polar": false, "nearest_neighbours_Å": {"Np–Cl": 2.64, "Na–Cl": 2.76, "Hg–Cl": 2.87}, "neighbours": {"Na": "6 Cl at 2.76 Å [NaCl₆ octahedron, angles 82 to 94°]", "Hg": "6 Cl at 2.87 Å [HgCl₆ octahedron, angles 84 to 93°]", "Np": "6 Cl at 2.64 Å [NpCl₆ octahedron]", "Cl": "1 Np at 2.64 Å, 1 Na at 2.76 Å and 1 Hg at 2.87 Å"}, "shortest_distances_of_other_pairs_Å": {"Na–Np": 3.99}, "lowest_mixture_of_other_formulas": [{"formula": "NpCl3", "space_group": "P6_3/m", "share_of_atoms": 0.444, "formation_energy_eV_per_atom": -2.533, "structure_is_from": "the Materials Project"}, {"formula": "HgCl2", "space_group": "Pnma", "share_of_atoms": 0.333, "formation_energy_eV_per_atom": -0.845, "structure_is_from": "the Materials Project"}, {"formula": "NaCl", "space_group": "Fm-3m", "share_of_atoms": 0.222, "formation_energy_eV_per_atom": -2.147, "structure_is_from": "the Materials Project"}], "energy_above_that_mixture_meV_per_atom": 124}, "notes_on_the_results": {"notes": ["The crystal's relaxation moved far from the starting structure.", "Through its 6 Cl, Na shares edges with 3 Np, and corners with 6 Hg. Through its 6 Cl, Hg shares corners with 6 Na and 6 Np. Through its 6 Cl, Np shares edges with 3 Na, and corners with 6 Hg.", "The crystal's strongest bonds, judged by their lengths, formed layers before its relaxation, and now form a three-dimensional network. A bond that joins them, Hg–Cl, has shortened from 3.65 to 2.87 Å.", "The band gap runs from the top of the valence bands at A in the majority spin to the bottom of the conduction bands at Γ in the other. The least direct gap within one spin lies at a point near k = (0.12, 0.13, 0.44). r²SCAN puts the filled 5f levels of neptunium too high and the empty ones too low, so the real gap may be much wider than r²SCAN's, as it was by 1.5 to 2 eV in our tests of three dioxides. Here k is in the reciprocal axes of the conventional cell."]}, "run_times": {"relaxation_and_ground_state": ["The learned potential PET-OMat, first guess at the structure, which DFT may not use (9 atoms): 7 s on 4 vCPUs (Intel Xeon).", "r²SCAN+rVV10 single point, 5 runs (9 atoms, spin-polarised): from 19 s (96 k-points, light settings) to 41 s (81 k-points, light settings) on 4 vCPUs (AMD EPYC), summing to 2.8 min.", "r²SCAN+rVV10 single point, 8 runs (spin-polarised): from 18 s to 6.8 min (both of those: 18 atoms, 48 k-points, light settings) on 16 vCPUs, summing to 16 min.", "r²SCAN+rVV10 relaxation, 8 runs (spin-polarised): from 47 s (9 atoms, 96 k-points, 2 steps) to 14 min (36 atoms, 20 k-points, 8 steps) on 16 vCPUs (Intel Xeon), summing to 45 min.", "r²SCAN+rVV10 single point with band energies, 2 runs (9 atoms, 192 k-points, spin-polarised): 44 s (bands at 24 k-points) and 50 s (bands at 83 k-points) on 16 vCPUs (Intel Xeon).", "r²SCAN+rVV10 single point with band energies (9 atoms, 4×4×4 k-mesh, bands at 18 k-points, spin-polarised): 36 s on 4 vCPUs (AMD EPYC).", "r²SCAN+rVV10+SOC single point with band energies, 2 runs (9 atoms, 4×4×4 k-mesh): 89 s (bands at 18 k-points) and 3.5 min (with a search for the band edges over many further k-points) on 16 vCPUs (Intel Xeon).", "Together these used 18 vCPU-hours."]}}